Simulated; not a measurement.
{"material": "amorphous SiO₂/largely crystalline HfO₂ with an oxide layer of V, at 3.6×10¹⁴ cations/cm²", "family": "thinner and thicker dipole layers between amorphous silica and largely crystalline hafnia", "design": {"dopant": "V", "codopant": null, "share": 50, "cations": 4}, "added_cations_1e14_per_cm2": {"V": 3.63}, "method": "Learned potentials made this structure. NEP89 quenched the two films, and PET-MAD relaxed them, and then, with every mass set to 25 u, melted the middle of the stack at 5000 K, held it at 3200 K for 4.5 ps, cooled it to 1400 K in 9 ps and then to 100 K, and relaxed it. r²SCAN at 500 eV (PAW, Γ point, dipole correction) then relaxed it for up to 12 steps, towards 0.12 eV/Å. Atoms tagged 0 stayed where the potentials put them, and those tagged 2 moved as one body. The undoped stacks' and crystalline oxides' values were calculated beforehand in the DFT code, with the same PAW files. A threshold shift is the vacuum step of a blank, which is the same stack with a layer of HfO₂, less this stack's. The blank's layer has as many cations as this one. What HSE06 adds to the blank is taken from a blank with eight. No cell was tested for whether bonds still join the silica to the hafnia.", "check_against_measurements": "At this dose the method failed its check. With La, Al and Y, mean shifts from the blank were 0.165 V off, where predicting no shift gives 0.166, though the three came out in the measured order. From the stack with no layer, which wasn't the check's zero, they were 0.05 V off. The measured values were interpolated or scaled from other doses, and the other elements and quantities are unchecked at this one. No measured shift was compared for V.", "limits": "There is no silicon channel, gate metal or fixed charge, and the layer was put at the interface by hand. The potentials have no explicit long-range electrostatics. PET-MAD's energies favour large dipoles more than r²SCAN's do, so it probably exaggerates differences between layers. The slab's free faces can set its gap. The melt's height is fixed by an assumed volume for each oxide, which the added thickness mostly repeats.", "note": "This is one small glass. Its step scatters from glass to glass by 0.6 to 1.2 V, depending on the layer, so only the mean of many is a prediction. A state's shares are as the DFT code divides it among the atoms, and another division would give other shares.", "zero_of_the_shifts": "The blank only adds HfO₂ to HfO₂, which should shift nothing, yet its vacuum step lies 0.21 ± 0.05 V from that of the stack with no layer, for an unknown cause. So the zero of these shifts is unsure by about that much, and those from the blank were mostly more negative than the measured ones. This layer's mean shift is negative from the blank and positive from the stack with no layer, so the calculation doesn't show which way it moves a threshold.", "threshold_shift_of_all_cells_V": {"mean": -0.183, "standard_error": 0.064, "cells": 127, "mean_from_the_stack_with_no_layer": 0.032}, "r2SCAN": {"vacuum_step_hafnia_less_silica_eV": -1.187, "slab_gap_eV": 1.798, "highest_filled_state_shares": {"O": 0.9, "Si": 0.03, "Hf": 0.04, "V": 0.04}, "lowest_empty_state_shares": {"O": 0.23, "Si": 0.01, "Hf": 0.01, "V": 0.75}, "threshold_shift_V": -0.428, "largest_force_left_eV_per_angstrom": 0.075, "dopants": {"V": {"effective_coordination_number": 3.81, "oxygen_bond_angstrom": 1.722, "share_of_its_oxygens_on_Si": 0.5, "share_of_its_oxygens_on_Hf": 0.44}}, "Si_O_Si_bridges": 43, "oxygens_on_one_Si": 10, "O_O_bonds": 0}, "structure_from_the_learned_potentials": {"cell_angstrom": [10.5, 10.5, 28.0], "elements": "O O Si O O O O Si O O O Si O O O Si O Si Si O O O O O O O Si O Si Si O O O Si O O Si O Si O Si O O O O Si O O Si O Si O O O O Si O O Si O O Si Si O O Si Si O Si Si O O O O Hf O O O O O O O O O Hf Hf O Hf Hf O O Hf O Hf O O O Hf O Hf Hf O O O O O O Hf Hf O O O Hf Hf O O Hf O Hf O O Hf O O O Hf O O O O Hf Hf O Hf O O O Hf O O O O Hf Hf O O V O V O V V O O O O O O", "tags": "10001001100001100100101100100110101011111001100111110011100001001111001122121112221222121112211211212121222122111212121122221221111222112111212111111111111111", "positions_angstrom": [[6.378, 9.088, 9.887], [10.329, 9.98, 5.448], [3.38, 1.358, 6.151], [6.757, 5.049, 8.345], [0.595, 9.205, 10.034], [6.169, 8.656, 5.648], [4.841, 9.188, 7.83], [2.884, 7.911, 13.357], [8.291, 3.232, 12.932], [3.032, 5.545, 5.223], [8.821, 7.913, 5.524], [7.364, 7.682, 6.191], [7.902, 3.769, 6.376], [8.123, 7.347, 10.32], [3.494, 1.977, 10.356], [0.332, 0.782, 6.266], [10.494, 8.426, 7.556], [4.378, 2.063, 9.026], [10.331, 9.633, 8.645], [9.469, 2.91, 8.372], [9.387, 4.266, 10.709], [4.723, 3.605, 8.972], [4.915, 5.622, 10.604], [5.599, 0.981, 9.094], [10.488, 4.592, 6.668], [1.016, 7.548, 5.257], [10.271, 3.439, 9.674], [3.54, 8.05, 5.885], [9.413, 3.357, 6.811], [4.402, 5.561, 12.173], [4.462, 8.528, 13.274], [0.295, 0.471, 7.87], [0.253, 2.127, 10.48], [10.304, 8.426, 5.926], [3.109, 6.473, 12.569], [1.853, 0.997, 5.83], [0.392, 9.1, 11.678], [4.054, 4.022, 12.602], [3.42, 0.66, 11.27], [8.223, 5.762, 12.378], [0.538, 1.336, 11.853], [9.912, 2.078, 5.944], [6.963, 6.157, 5.888], [6.83, 3.976, 10.798], [0.906, 4.487, 9.139], [3.625, 4.202, 5.989], [1.872, 6.428, 7.388], [9.861, 7.919, 12.1], [7.714, 8.474, 9.242], [3.997, 9.91, 10.404], [5.834, 4.6, 9.662], [1.884, 0.489, 11.594], [3.558, 1.579, 7.758], [3.666, 2.724, 5.299], [4.667, 2.025, 17.069], [5.17, 9.907, 9.256], [1.748, 8.654, 12.485], [4.324, 0.111, 5.684], [2.386, 6.914, 5.904], [5.187, 4.408, 6.356], [7.48, 7.823, 7.791], [8.385, 7.304, 11.931], [4.714, 9.126, 6.229], [2.556, 3.998, 7.212], [10.123, 0.01, 12.131], [8.32, 2.822, 14.514], [8.148, 4.292, 11.725], [0.728, 2.401, 13.066], [6.7, 4.818, 6.733], [1.29, 4.928, 7.624], [9.83, 3.08, 15.228], [8.762, 9.699, 9.065], [6.394, 5.698, 22.713], [1.143, 8.452, 20.952], [2.943, 3.248, 17.317], [1.135, 5.725, 20.761], [1.123, 9.823, 17.115], [0.94, 0.549, 14.765], [8.164, 7.532, 17.129], [4.647, 8.454, 20.941], [4.646, 0.479, 20.756], [6.394, 0.448, 22.708], [9.507, 9.068, 15.167], [2.891, 5.7, 22.707], [9.896, 9.572, 21.25], [8.142, 1.735, 22.345], [6.356, 1.826, 18.862], [8.142, 6.984, 22.343], [1.176, 0.671, 18.635], [2.855, 1.862, 18.78], [9.992, 1.873, 18.911], [4.643, 1.737, 22.339], [4.642, 3.203, 20.95], [4.608, 0.602, 18.571], [6.391, 4.57, 19.068], [9.893, 8.137, 22.777], [4.614, 4.544, 17.069], [8.135, 0.832, 18.721], [6.391, 8.14, 22.764], [4.618, 5.761, 18.656], [4.643, 6.989, 22.334], [2.69, 2.766, 14.971], [6.391, 2.889, 22.774], [6.424, 9.791, 18.972], [1.139, 3.2, 20.95], [9.89, 5.695, 22.713], [8.149, 8.449, 20.952], [9.911, 8.525, 17.434], [9.888, 4.319, 21.243], [9.89, 2.887, 22.77], [6.134, 7.084, 18.464], [9.979, 4.6, 19.128], [8.097, 6.058, 18.623], [2.89, 4.32, 21.243], [0.946, 7.305, 17.02], [2.897, 8.139, 22.764], [2.654, 8.52, 16.89], [9.897, 0.447, 22.722], [9.895, 3.368, 17.48], [3.094, 7.041, 18.236], [2.891, 2.888, 22.77], [2.896, 9.572, 21.239], [8.149, 0.473, 20.765], [4.644, 5.724, 20.757], [9.887, 7.095, 18.92], [1.142, 1.736, 22.342], [2.898, 0.448, 22.706], [1.105, 2.068, 16.875], [6.733, 9.391, 15.03], [5.24, 2.436, 14.467], [6.435, 3.288, 17.284], [6.393, 4.32, 21.244], [8.14, 3.196, 20.95], [1.14, 6.986, 22.341], [9.852, 9.821, 19.056], [8.252, 4.683, 17.27], [8.141, 5.723, 20.761], [1.146, 5.944, 18.574], [8.341, 1.163, 14.472], [2.856, 9.849, 19.093], [1.139, 0.477, 20.761], [8.207, 2.176, 17.236], [6.4, 9.572, 21.239], [6.398, 8.622, 17.171], [2.624, 7.996, 14.945], [5.645, 7.329, 15.541], [0.946, 2.106, 14.872], [7.145, 3.482, 15.337], [5.867, 7.72, 13.909], [5.57, 6.15, 13.17], [8.247, 10.117, 15.252], [3.954, 2.572, 13.628], [2.89, 4.554, 19.09], [4.084, 1.046, 12.702], [4.521, 9.535, 17.092], [7.325, 8.088, 12.894], [8.12, 10.082, 17.043], [1.195, 4.535, 17.156]]}, "structure_after_r2SCAN": {"cell_angstrom": [10.5, 10.5, 28.0], "elements": "O O Si O O O O Si O O O Si O O O Si O Si Si O O O O O O O Si O Si Si O O O Si O O Si O Si O Si O O O O Si O O Si O Si O O O O Si O O Si O O Si Si O O Si Si O Si Si O O O O Hf O O O O O O O O O Hf Hf O Hf Hf O O Hf O Hf O O O Hf O Hf Hf O O O O O O Hf Hf O O O Hf Hf O O Hf O Hf O O Hf O O O Hf O O O O Hf Hf O Hf O O O Hf O O O O Hf Hf O O V O V O V V O O O O O O", "tags": "10001001100001100100101100100110101011111001100111110011100001001111001122121112221222121112211211212121222122111212121122221221111222112111212111111111111111", "positions_angstrom": [[6.394, 9.075, 9.886], [10.329, 9.98, 5.448], [3.38, 1.358, 6.151], [6.757, 5.049, 8.345], [0.628, 9.179, 9.989], [6.169, 8.656, 5.648], [4.841, 9.188, 7.83], [2.931, 7.886, 13.231], [8.37, 3.136, 12.724], [3.032, 5.545, 5.223], [8.821, 7.913, 5.524], [7.364, 7.682, 6.191], [7.902, 3.769, 6.376], [8.164, 7.297, 10.257], [3.492, 1.954, 10.328], [0.332, 0.782, 6.266], [10.494, 8.426, 7.556], [4.392, 2.059, 9.015], [10.331, 9.633, 8.645], [9.469, 2.91, 8.372], [9.38, 4.33, 10.602], [4.723, 3.605, 8.972], [4.888, 5.687, 10.476], [5.614, 0.976, 9.095], [10.488, 4.592, 6.668], [1.016, 7.548, 5.257], [10.285, 3.447, 9.646], [3.54, 8.05, 5.885], [9.413, 3.357, 6.811], [4.394, 5.552, 12.042], [4.504, 8.491, 13.065], [0.295, 0.471, 7.87], [0.216, 2.1, 10.403], [10.304, 8.426, 5.926], [3.098, 6.437, 12.465], [1.853, 0.997, 5.83], [0.421, 9.075, 11.622], [4.062, 3.998, 12.399], [3.409, 0.615, 11.203], [8.277, 5.73, 12.362], [0.53, 1.304, 11.754], [9.912, 2.078, 5.944], [6.963, 6.157, 5.888], [6.801, 4.017, 10.782], [0.943, 4.473, 9.135], [3.625, 4.202, 5.989], [1.872, 6.428, 7.388], [9.922, 7.865, 12.031], [7.728, 8.462, 9.237], [3.984, 9.872, 10.342], [5.821, 4.621, 9.63], [1.867, 0.455, 11.484], [3.558, 1.579, 7.758], [3.666, 2.724, 5.299], [4.718, 1.988, 16.771], [5.192, 9.896, 9.246], [1.794, 8.652, 12.396], [4.324, 0.111, 5.684], [2.386, 6.914, 5.904], [5.187, 4.408, 6.356], [7.48, 7.823, 7.791], [8.448, 7.252, 11.86], [4.714, 9.126, 6.229], [2.556, 3.998, 7.212], [10.123, -0.024, 12.058], [8.372, 2.754, 14.3], [8.164, 4.297, 11.636], [0.77, 2.416, 12.909], [6.7, 4.818, 6.733], [1.29, 4.928, 7.624], [9.867, 3.01, 15.004], [8.769, 9.695, 9.079], [6.444, 5.628, 22.391], [1.194, 8.382, 20.631], [2.998, 3.213, 17.03], [1.185, 5.654, 20.44], [1.142, 9.804, 16.81], [1.0, 0.493, 14.525], [8.207, 7.499, 16.836], [4.698, 8.384, 20.619], [4.696, 0.408, 20.434], [6.444, 0.378, 22.387], [9.541, 8.985, 14.85], [2.941, 5.629, 22.385], [9.946, 9.502, 20.928], [8.192, 1.664, 22.024], [6.397, 1.773, 18.562], [8.193, 6.913, 22.021], [1.199, 0.63, 18.334], [2.903, 1.789, 18.47], [10.026, 1.824, 18.625], [4.694, 1.666, 22.018], [4.692, 3.132, 20.629], [4.664, 0.574, 18.262], [6.441, 4.513, 18.747], [9.944, 8.066, 22.456], [4.651, 4.507, 16.755], [8.182, 0.777, 18.417], [6.442, 8.069, 22.443], [4.671, 5.711, 18.35], [4.693, 6.918, 22.013], [2.752, 2.739, 14.77], [6.441, 2.819, 22.452], [6.503, 9.739, 18.675], [1.19, 3.129, 20.628], [9.941, 5.624, 22.391], [8.2, 8.378, 20.631], [9.966, 8.468, 17.125], [9.939, 4.248, 20.921], [9.94, 2.817, 22.449], [6.179, 7.035, 18.17], [10.027, 4.555, 18.825], [8.143, 6.016, 18.312], [2.94, 4.25, 20.921], [1.026, 7.28, 16.759], [2.947, 8.068, 22.442], [2.718, 8.534, 16.745], [9.947, 0.376, 22.4], [9.927, 3.328, 17.201], [3.144, 6.99, 18.011], [2.941, 2.818, 22.448], [2.947, 9.501, 20.917], [8.199, 0.403, 20.443], [4.695, 5.653, 20.436], [9.933, 7.041, 18.604], [1.192, 1.665, 22.02], [2.948, 0.377, 22.385], [1.137, 2.018, 16.614], [6.725, 9.334, 14.772], [5.306, 2.456, 14.249], [6.465, 3.244, 16.994], [6.444, 4.25, 20.923], [8.19, 3.125, 20.628], [1.19, 6.915, 22.02], [9.889, 9.765, 18.746], [8.326, 4.662, 16.959], [8.191, 5.653, 20.439], [1.198, 5.892, 18.267], [8.355, 1.098, 14.24], [2.883, 9.758, 18.744], [1.189, 0.406, 20.439], [8.239, 2.138, 16.954], [6.45, 9.501, 20.918], [6.451, 8.581, 16.902], [2.731, 7.982, 14.81], [5.645, 7.278, 15.346], [1.004, 2.049, 14.682], [7.201, 3.47, 15.075], [5.898, 7.694, 13.727], [5.596, 6.12, 12.999], [8.274, 10.023, 14.942], [3.996, 2.557, 13.443], [2.947, 4.485, 18.774], [4.084, 0.973, 12.629], [4.596, 9.531, 16.819], [7.372, 8.078, 12.748], [8.186, 10.051, 16.717], [1.239, 4.489, 16.846]]}, "run_times": ["melt and quench of 2 cells with the learned potential PET-MAD, 64 runs (158 atoms): 4,164 to 5,514 s each on 4 vCPUs (AMD EPYC).", "r²SCAN relaxation, 128 runs (158 atoms): 107 to 878 s each on 16 vCPUs (AMD EPYC, Intel Xeon).", "HSE06 single point, 4 runs (158 atoms): 490 to 1,251 s each on 16 vCPUs (AMD EPYC, Intel Xeon)."]}